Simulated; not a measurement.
{"formula": "Y6AgTe5", "space_group": "C2/m", "property": "electric field gradients and quadrupole couplings", "method": {"name": "r²SCAN+rVV10", "program": "dft", "known_error": "In our tests on 74 crystals, 83 quadrupole couplings of various elements lay typically 10% from the measured ones, and within 25% four times in five, though small ones can be far off."}, "notes": ["The gradients are for atoms at rest. Vzz is the tensor's principal value of largest size. A site's number counts its element's sites in the structure's order.", "Spin–orbit coupling is left out, which can move the gradients at and beside Te. In our tests it moved some heavy elements' by next to nothing, and Bi's in Bi₂Se₃ by over half."], "caution": "Some of these results are doubtful; see the notes after them.", "structure": {"cell": {"a": 7.515, "b": 12.983, "c": 7.494, "beta": 109.44}, "sites": [["Ag", "2a", 0, 0, 0], ["Y", "4i", 0.2323, 0, 0.7566], ["Y", "8j", 0.2343, 0.1572, 0.2347], ["Te", "2d", 0, 0.5, 0.5], ["Te", "4g", 0, 0.3357, 0], ["Te", "4h", 0, 0.1764, 0.5]], "relaxed_in": "r²SCAN+rVV10", "starting_structure": "a calculated one from the Alexandria database"}, "values": {"sites": {"Ag": {"Vzz_1e21_V_per_m2": -1.86, "asymmetry": 0.69, "Vzz_axis": "at 78° to its shortest bond (to Y)"}, "Y1": {"Vzz_1e21_V_per_m2": -3.75, "asymmetry": 0.04}, "Y2": {"Vzz_1e21_V_per_m2": -3.68, "asymmetry": 0.08}, "Te1": {"Vzz_1e21_V_per_m2": 7.52, "asymmetry": 0.13}, "Te2": {"Vzz_1e21_V_per_m2": 0.96, "asymmetry": 0.17}, "Te3": {"Vzz_1e21_V_per_m2": -4.29, "asymmetry": 0.0}}}, "ground_state": {"method": "r²SCAN+rVV10", "program": "dft", "energy_above_hull_meV_per_atom": 3, "magnetic_order": "none"}, "notes_on_the_results": {"notes": ["At Ag, a coarser mesh of k-points changes the gradient by 8%.", "By Löwdin's projections, Ag's d orbitals hold 9.65 electrons, and dxy + dx²−y² − (dxz + dyz)/2 − dz² is 0.00, with z along the axis of Vzz. These counts move charge from anions to cations, so they compare only between sites with like neighbours, and to about 0.03 electron. A positive imbalance makes Vzz more positive, but uneven p orbitals, which aren't counted, often outweigh it.", "At Y1, Y2, Te1, Te2 and Te3, a coarser mesh of k-points may change the gradient by up to a quarter, or by 0.04 × 10²¹ V/m² where it is small."]}, "run_times": {"this_property": ["r²SCAN+rVV10 single point with electric field gradients, 2 runs (12 atoms): 21 s (288 k-points) and 33 s (576 k-points) on 16 vCPUs (AMD EPYC).", "r²SCAN+rVV10 single point (12 atoms, 288 k-points): 28 s on 16 vCPUs (AMD EPYC).", "Together these used 22 vCPU-minutes."]}}